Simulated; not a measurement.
{"material": "amorphous Ge₄₈In₁₃Se₂₇Te₁₂", "nominal_atomic_percent": {"Ge": 48.0, "In": 13.0, "Se": 27.0, "Te": 12.0}, "how_its_cells_were_made": "A learned potential (a NEP) cooled 6 melts of about 100 atoms (starting temperature 1200 K) at 0.7 K/ps, under 0.3 GPa, and another, PET-MAD, annealed them. VASP, in r²SCAN+rVV10 without spin, then relaxed each glass's atoms and volume at 0 K. The melts were cooled under a load, which was chosen to bring six trial glasses near their measured densities. So fast a quench leaves more disorder than a real glass has, and the composition may really crystallise or unmix.", "cell": "Number 2 of 6. One cell's values scatter about the glass's.", "atoms_in_the_cell": {"Ge": 50, "In": 14, "Se": 28, "Te": 12}, "structure": {"method": "A learned potential's quench, last relaxed in r²SCAN+rVV10 by our DFT code.", "cubic_cell_side_angstrom": 14.099, "positions_angstrom": {"Ge": [[1.16, 10.17, 12.46], [7.18, 9.93, 4.71], [9.4, 13.97, 9.62], [2.3, 12.06, 9.39], [2.34, 14.03, 3.82], [2.41, 2.42, 13.57], [4.33, 6.71, 10.62], [13.81, 6.7, 4.64], [12.27, 1.8, 5.88], [13.15, 12.6, 10.6], [2.13, 5.95, 4.28], [11.6, 7.74, 3.76], [14.01, 3.89, 0.98], [7.72, 1.62, 13.22], [9.52, 2.36, 9.98], [4.35, 10.68, 9.4], [5.52, 8.21, 12.17], [2.33, 7.53, 9.4], [3.94, 8.69, 7.99], [3.09, 3.42, 10.33], [9.82, 4.04, 8.17], [13.33, 4.64, 12.17], [1.2, 5.73, 8.23], [9.1, 9.45, 12.75], [0.52, 10.21, 3.23], [11.37, 10.55, 11.5], [9.91, 6.41, 8.88], [1.56, 12.32, 2.09], [8.14, 10.37, 9.26], [5.5, 10.59, 11.57], [12.23, 8.44, 10.27], [0.56, 8.64, 10.63], [2.6, 4.83, 6.44], [7.86, 11.23, 11.57], [6.41, 4.4, 5.18], [3.45, 9.36, 5.56], [6.28, 11.66, 8.25], [2.18, 0.06, 8.08], [0.77, 4.25, 10.11], [5.59, 6.92, 8.53], [8.67, 3.67, 6.0], [13.9, 0.26, 8.86], [7.27, 6.17, 3.49], [12.14, 3.71, 7.46], [4.96, 4.94, 7.14], [13.31, 2.57, 9.32], [13.22, 5.92, 6.97], [7.88, 7.91, 8.75], [11.79, 7.69, 7.9], [8.73, 13.62, 12.04]], "In": [[5.34, 0.62, 12.24], [9.74, 12.13, 2.21], [11.81, 0.82, 0.45], [13.14, 8.05, 0.58], [6.13, 11.84, 1.17], [12.7, 11.76, 5.84], [4.07, 0.98, 6.05], [10.58, 9.4, 6.22], [6.2, 2.48, 1.5], [0.26, 1.56, 4.19], [10.61, 3.61, 2.91], [2.89, 5.93, 13.93], [6.98, 0.1, 5.7], [2.85, 9.8, 0.41]], "Se": [[13.07, 10.4, 13.45], [4.84, 3.04, 8.7], [9.67, 5.42, 4.56], [10.23, 10.98, 8.42], [4.4, 4.66, 12.06], [4.08, 7.32, 4.23], [0.35, 1.39, 0.58], [11.18, 6.71, 1.54], [1.72, 2.61, 6.39], [1.38, 12.47, 11.72], [8.13, 8.1, 6.28], [5.69, 11.58, 5.95], [5.19, 2.73, 4.07], [13.21, 3.88, 3.35], [7.77, 7.44, 12.13], [4.0, 1.07, 0.76], [7.15, 4.9, 1.42], [1.27, 8.23, 1.96], [9.24, 11.34, 4.84], [11.73, 2.3, 11.14], [2.79, 1.24, 11.28], [11.97, 14.01, 7.42], [12.28, 9.91, 2.76], [0.64, 6.78, 12.78], [4.68, 7.81, 0.31], [10.53, 12.85, 13.54], [7.93, 3.32, 11.48], [4.51, 12.09, 13.17]], "Te": [[6.7, 0.01, 9.1], [1.6, 12.53, 5.96], [12.11, 13.55, 2.93], [10.29, 3.11, 0.23], [3.94, 10.97, 2.75], [7.44, 13.95, 2.39], [11.16, 6.24, 11.35], [8.2, 9.84, 1.19], [0.7, 8.99, 5.64], [0.02, 10.74, 8.81], [2.51, 4.32, 2.09], [9.81, 1.53, 4.83]]}}, "density": {"method": "The volume that VASP's r²SCAN+rVV10 gave after the learned potential's quench.", "known_error": "It was about 4% under the measured density in 32 chalcogenide glasses and films.", "g_per_cm3": 5.32}, "thermal_conductivity": {"method": "Calculated by the harmonic theory of Allen and Feldman, in r²SCAN+rVV10 without spin, by our plane-wave PAW DFT code. That relaxed the cell's atoms again at its volume, to 0.003 eV/Å, and found its force constants by perturbation theory, at 300 eV and Γ. They were interpolated to 4×4×4 wavevectors, with the long-ranged forces of the Born charges. A mode's diffusivity sums its couplings to the others by the heat flux, and we gave that sum's delta function a Gaussian's standard deviation of 0.39 meV, which is four spacings of the lower half of the modes. The modes have Bose–Einstein statistics, and the structure is frozen at every temperature. Anharmonicity, the long free paths of sound waves, any electrons' heat and a film's interfaces are left out.", "known_error": "It usually reads low, and it failed its check on changes. For about 35 chalcogenide glasses and films at room temperature, it gave a median of about 0.75 of the measured value, and 0.6 to 1.15 for eight in ten. Most bulk selenides read about 0.7, as did Ge₂Sb₂Te₅, the best-measured film, while one laboratory's films and two Te-rich glasses mostly read high. It followed the changes among bulk Ge–Ga–Se glasses, but among like tellurides it did worse than assuming none. Other temperatures are unchecked, and many such glasses soften or crystallise below 600 K.", "at_300_k_w_per_m_k": 0.203, "along_x_y_and_z_at_300_k_w_per_m_k": [0.212, 0.198, 0.198], "by_temperature_w_per_m_k": {"100 K": 0.179, "150 K": 0.192, "200 K": 0.198, "250 K": 0.201, "300 K": 0.203, "400 K": 0.204, "500 K": 0.205, "600 K": 0.205}}, "dielectric_response": {"method": "Perturbation theory in r²SCAN+rVV10 by our DFT code, on one shifted k-point, with the ions' part from the harmonic modes at Γ. One soft mode can dominate that part in a cell.", "known_error": "These weren't checked against measurements, and defect levels in a quenched cell's gap can inflate them. In 99 chalcogenide cells the electronic constant was a median 6% above that of a method in VASP, and the static one 9%. In this cell, the program warned that the k-points may be too few for this response.", "electronic_dielectric_constant": 16.7, "static_dielectric_constant": 30.2, "mean_born_charges_e": {"Ge": 1.06, "In": 2.99, "Se": -2.56, "Te": -1.95}}, "run_times": ["r²SCAN+rVV10 relaxation, perturbation theory with a field and Allen–Feldman sums in our DFT code (104 atoms): 1,210 s on 16 vCPUs (AMD EPYC)."]}